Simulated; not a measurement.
{"formula": "YNiPd", "space_group": "Imma", "property": "relaxed structure and formation energy", "method": {"name": "r²SCAN", "program": "dft", "known_error": "On alloys and other crystals with few anions or none in our tests, it missed measured formation enthalpies by 0.05 eV per atom and volumes by 1.5% on average. Its competing phases and elements may have used any of our builds. Put on one zero, their energies agreed within 0.13 meV per atom in nine of ten, but about one magnetic run in fifty ended in another state."}, "notes": ["A learned potential took the relaxation's first steps, and DFT finished it. No distortion of lower symmetry was looked for, except any that an order of spins or orbitals brings, so the crystal may be unstable against one.", "The hull is built from a list of measured and predicted phases of these elements, in the same method. Most of those were relaxed by a learned potential and then loosely by DFT, which in a few left the potential's cell as it was.", "In our tests the cohesive energies of 22 transition metals missed by 0.4 eV per atom on average, and a compound carries its elements' errors in proportion.", "The states at the Fermi level are averaged over about 0.1 eV.", "The formation energy is relative to hcp Y (ferromagnetic in r²SCAN, unlike the real metal; the moments lower that metal by about 40 meV per Y atom), ferromagnetic fcc Ni and fcc Pd (ferromagnetic in r²SCAN, unlike the real metal; the moments lower that metal by about 10 meV per Pd atom).", "Our list of phases has no other structure of this formula, so none was compared."], "structure": {"cell": {"a": 5.123, "b": 5.408, "c": 7.316}, "sites": [["Y", "4e", 0, 0.25, 0.618], ["Ni", "4c", 0.25, 0.25, 0.25], ["Pd", "4a", 0, 0, 0]], "relaxed_in": "r²SCAN", "before_relaxation": {"source": "a calculated one from the Alexandria database", "space_group": "Imma", "cell": {"a": 5.174, "b": 5.455, "c": 7.384}, "sites": [["Y", "4e", 0, 0.25, 0.6184], ["Ni", "4c", 0.25, 0.25, 0.25], ["Pd", "4a", 0, 0, 0]]}}, "values": {"formation_energy_eV_per_atom": -0.585, "energy_above_hull_meV_per_atom": 92, "cohesive_energy_eV_per_atom": 4.88, "band_gap_eV": 0.0, "states_at_fermi_level_per_eV_per_atom": 0.46, "unenhanced_sommerfeld_coefficient_mJ_per_K2_per_mol_of_atoms": 1.09, "density_g_per_cm3": 8.32, "volume_Å3_per_atom": 16.89, "magnetic_order": "none", "dimensions_of_bonding": 3, "is_polar": false, "nearest_neighbours_Å": {"Ni–Ni": 2.56, "Ni–Pd": 2.61, "Y–Ni": 2.98}, "neighbours": {"Y": "6 Ni (2 at 2.98 and 4 at 3.14 Å), 6 Pd (4 at 3.02 and 2 at 3.10 Å) and 4 Y at 3.21 Å", "Ni": "2 Ni at 2.56 Å, 4 Pd at 2.61 Å and 6 Y (2 at 2.98 and 4 at 3.14 Å) [icosahedron]", "Pd": "4 Ni at 2.61 Å, 2 Pd at 2.70 Å and 6 Y (4 at 3.02 and 2 at 3.10 Å) [icosahedron]"}, "lowest_mixture_of_other_formulas": [{"formula": "Y3Pd4", "space_group": "R-3", "share_of_atoms": 0.583, "formation_energy_eV_per_atom": -0.933, "structure_is_from": "the Materials Project"}, {"formula": "Y5Ni19", "space_group": "R-3m", "share_of_atoms": 0.333, "formation_energy_eV_per_atom": -0.325, "structure_is_by_analogy": true}, {"formula": "YNi5", "space_group": "P6/mmm", "share_of_atoms": 0.083, "formation_energy_eV_per_atom": -0.292, "structure_is_from": "the Materials Project"}], "energy_above_that_mixture_meV_per_atom": 92}, "notes_on_the_results": {"notes": ["No lower state came from starting with parallel or opposed spins."]}, "run_times": {"relaxation_and_ground_state": ["The learned potential PET-OMat, first guess at the structure, which DFT may not use (6 atoms): 10 s on 4 vCPUs (AMD EPYC).", "r²SCAN single point, 10 runs: from 6 s (6 atoms, 108 k-points, spin-polarised) to 31 s (12 atoms, 192 k-points, spin-polarised, light settings) on 4 vCPUs, summing to 2.5 min.", "r²SCAN single point, 2 runs (12 atoms, 192 k-points, spin-polarised, light settings): 15 to 20 s each on 16 vCPUs (AMD EPYC).", "r²SCAN relaxation (6 atoms, 384 k-points, 5 steps): 14 s on 4 vCPUs (AMD EPYC).", "r²SCAN single point with band energies (6 atoms, 8×8×8 k-mesh, bands at 348 k-points): 7 s on 16 vCPUs (AMD EPYC).", "Together these used 23 vCPU-minutes."]}}